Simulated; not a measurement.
{"formula": "Tm2S3", "space_group": "Ia-3", "property": "formation and cohesive energy", "units": {"formation energy": "eV per atom"}, "notes": ["The measured volume is a single paper's, mostly at room temperature, and other papers' can differ from it by 1 or 2%.", "These energies are for 0 K, without zero-point motion, and without spin–orbit coupling unless their method names it.", "The starting structure is a measured one from the Crystallography Open Database, with 40 atoms in the primitive cell.", "Our PAW files hold the 4f electrons of Tm in the core, as those of a trivalent ion, so its 4f moments and levels are left out unless a method treats that shell by name.", "A method without structure_from relaxed the crystal itself. Its time sums all of its runs on this crystal, with any search of magnetic orders. A method with structure_from starts from that ground state, whose runs its time leaves out, and so does one with relaxed_again_from, which then relaxes the crystal by its own method. Runs on elements and free atoms, which many crystals share, are mostly left out too. Machines differ, so like runs' times can differ severalfold. K-points are counted before symmetry."], "calculated": {"the local density approximation": [{"method": "LDA", "program": "our DFT code", "notes": ["Its PAW files were made for PBE, and in tests two programs' LDA formation energies typically differed by 0.01 eV per atom, and by 0.02 in oxides."], "values": {"formation energy": -2.158}, "volume_above_measured_percent": -5.8, "vCPU_hours": 0.18, "longest_run": "Our DFT code, LDA single point (40 atoms, 3×3×3 k-mesh, spin-polarised): 30 s on 4 vCPUs (AMD EPYC)"}], "GGAs": [{"method": "BLYP", "program": "our DFT code", "values": {"formation energy": -2.194}, "volume_above_measured_percent": 5.9, "vCPU_hours": 0.3, "longest_run": "Our DFT code, BLYP relaxation (40 atoms, 3×3×3 k-mesh, 8 steps): 42 s on 16 vCPUs (AMD EPYC)"}, {"method": "PBE", "program": "VASP 6.6.1", "values": {"formation energy": -2.087}, "volume_above_measured_percent": 1.5}, {"method": "PBE", "program": "our DFT code", "values": {"formation energy": -2.097}, "volume_above_measured_percent": 1.3, "vCPU_hours": 0.34, "longest_run": "Our DFT code, PBE relaxation (40 atoms, 3×3×3 k-mesh, 8 steps): 48 s on 16 vCPUs (AMD EPYC)"}, {"method": "PBEsol", "program": "our DFT code", "values": {"formation energy": -2.121}, "volume_above_measured_percent": -2.9, "vCPU_hours": 0.34, "longest_run": "Our DFT code, PBEsol relaxation (40 atoms, 3×3×3 k-mesh, 6 steps): 49 s on 16 vCPUs (AMD EPYC)"}, {"method": "PBEsol", "program": "VASP 6.6.1", "values": {"formation energy": -2.111}, "volume_above_measured_percent": -2.7}, {"method": "revPBE", "program": "our DFT code", "values": {"formation energy": -2.038}, "volume_above_measured_percent": 3.7, "vCPU_hours": 0.34, "longest_run": "Our DFT code, revPBE single point (40 atoms, 3×3×3 k-mesh, spin-polarised): 38 s on 4 vCPUs (AMD EPYC)"}, {"method": "RPBE", "program": "our DFT code", "values": {"formation energy": -2.032}, "volume_above_measured_percent": 4.6, "vCPU_hours": 0.58, "longest_run": "Our DFT code, RPBE relaxation (40 atoms, 3×3×3 k-mesh, 8 steps): 98 s on 16 vCPUs (AMD EPYC)"}], "GGAs with dispersion forces": [{"method": "BEEF-vdW", "program": "VASP 6.6.1", "values": {"formation energy": -2.124}, "volume_above_measured_percent": 2.3}, {"method": "optB86b-vdW", "program": "VASP 6.6.1", "values": {"formation energy": -2.175}, "volume_above_measured_percent": -0.9}, {"method": "optB88-vdW", "program": "VASP 6.6.1", "values": {"formation energy": -2.234}, "volume_above_measured_percent": 0.4}, {"method": "PBE+D3", "program": "our DFT code", "values": {"formation energy": -2.156}, "volume_above_measured_percent": -1.9, "vCPU_hours": 0.24, "longest_run": "Our DFT code, PBE+D3 single point (40 atoms, 3×3×3 k-mesh, spin-polarised): 36 s on 4 vCPUs (AMD EPYC)"}, {"method": "rev-vdW-DF2", "program": "VASP 6.6.1", "values": {"formation energy": -2.173}, "volume_above_measured_percent": -0.7}, {"method": "revPBE+D3", "program": "our DFT code", "values": {"formation energy": -2.177}, "volume_above_measured_percent": -2.7, "vCPU_hours": 0.23, "longest_run": "Our DFT code, revPBE+D3 single point (40 atoms, 3×3×3 k-mesh, spin-polarised): 37 s on 4 vCPUs (AMD EPYC)"}, {"method": "rVV10", "program": "VASP 6.6.1", "values": {"formation energy": -2.155}, "volume_above_measured_percent": 2.3}, {"method": "vdW-DF-cx", "program": "VASP 6.6.1", "values": {"formation energy": -2.157}, "volume_above_measured_percent": -1.9}, {"method": "vdW-DF2", "program": "VASP 6.6.1", "values": {"formation energy": -2.274}, "volume_above_measured_percent": 7.1}, {"method": "vdW-DF3-opt2", "program": "VASP 6.6.1", "values": {"formation energy": -2.176}, "volume_above_measured_percent": -1.3}], "meta-GGAs": [{"method": "LAK", "program": "VASP 6.6.1", "values": {"formation energy": -2.375}, "volume_above_measured_percent": 2.6}, {"method": "MS2", "program": "VASP 6.6.1", "values": {"formation energy": -2.208}, "volume_above_measured_percent": -1.0}, {"method": "OFR2", "program": "VASP 6.6.1", "notes": ["In our tests this functional took one or more elements, which it isn't run on, to energies that seem too low by over 0.1 eV per atom. A compound could do the same."], "values": {"formation energy": -2.234}, "volume_above_measured_percent": -2.3}, {"method": "revTPSS", "program": "VASP 6.6.1", "notes": ["In our tests this functional took one or more elements, which it isn't run on, to energies that seem too low by over 0.1 eV per atom. A compound could do the same."], "values": {"formation energy": -2.137}, "volume_above_measured_percent": 0.2}, {"method": "r²SCAN", "program": "our DFT code", "values": {}, "volume_above_measured_percent": 0.0, "vCPU_hours": 0.31, "longest_run": "Our DFT code, r²SCAN relaxation (40 atoms, 3×3×3 k-mesh, 4 steps): 17 s on 16 vCPUs (AMD EPYC)"}, {"method": "r²SCAN", "program": "VASP 6.6.1", "values": {}, "volume_above_measured_percent": 0.0}, {"method": "r²SCAN+D3", "program": "our DFT code", "values": {"formation energy": -2.42}, "volume_above_measured_percent": -1.4, "vCPU_hours": 0.23, "longest_run": "Our DFT code, r²SCAN+D3 single point (40 atoms, 4×4×4 k-mesh): 17 s on 16 vCPUs (AMD EPYC)"}, {"method": "r²SCAN+D4", "program": "our DFT code", "values": {"formation energy": -2.418}, "volume_above_measured_percent": -0.9, "vCPU_hours": 0.29, "longest_run": "Our DFT code, r²SCAN+D4 single point with band energies (40 atoms, 3×3×3 k-mesh, bands at 8 k-points): 18 s on 16 vCPUs (AMD EPYC)"}, {"method": "r²SCAN+rVV10", "program": "our DFT code", "values": {}, "volume_above_measured_percent": -1.2, "vCPU_hours": 0.23, "longest_run": "Our DFT code, r²SCAN+rVV10 single point (40 atoms, 3×3×3 k-mesh, spin-polarised): 12 s on 16 vCPUs (AMD EPYC)"}, {"method": "SCAN", "program": "VASP 6.6.1", "values": {"formation energy": -2.361}, "volume_above_measured_percent": -1.2}], "hybrid functionals": [{"method": "B3LYP", "program": "our DFT code", "values": {"formation energy": -2.411}, "volume_above_measured_percent": 3.9, "vCPU_hours": 4.3, "longest_run": "Our DFT code, B3LYP relaxation (40 atoms, 2×2×2 k-mesh, 5 steps): 5.2 min on 32 vCPUs (AMD EPYC)"}, {"method": "HSE06", "program": "our DFT code", "values": {"formation energy": -2.313}, "volume_above_measured_percent": 0.2, "vCPU_hours": 4.4, "longest_run": "Our DFT code, HSE06 relaxation (40 atoms, 2×2×2 k-mesh, 4 steps): 5.9 min on 32 vCPUs (AMD EPYC)"}, {"method": "HSE06+D3", "program": "our DFT code", "values": {}, "volume_above_measured_percent": -3.6, "vCPU_hours": 4.8, "longest_run": "Our DFT code, HSE06+D3 relaxation (40 atoms, 2×2×2 k-mesh, 4 steps): 7.2 min on 32 vCPUs (AMD EPYC)"}, {"method": "HSEsol", "program": "our DFT code", "values": {"formation energy": -2.345}, "volume_above_measured_percent": -2.6, "vCPU_hours": 7.5, "longest_run": "Our DFT code, HSEsol relaxation (40 atoms, 2×2×2 k-mesh, 6 steps): 9.3 min on 32 vCPUs (Intel Xeon)"}, {"method": "PBE0", "program": "our DFT code", "values": {}, "volume_above_measured_percent": 0.2, "vCPU_hours": 6.4, "longest_run": "Our DFT code, PBE0 relaxation (40 atoms, 2×2×2 k-mesh, 4 steps): 9.0 min on 32 vCPUs (Intel Xeon)"}, {"method": "r²SCAN0", "program": "our DFT code", "values": {"formation energy": -2.501}, "volume_above_measured_percent": -0.4, "vCPU_hours": 3.2, "longest_run": "Our DFT code, r²SCAN0 relaxation (40 atoms, 2×2×2 k-mesh, 4 steps): 4.0 min on 32 vCPUs (AMD EPYC)"}, {"method": "r²SCANh", "program": "our DFT code", "values": {"formation energy": -2.441}, "volume_above_measured_percent": -0.2, "vCPU_hours": 3.5, "longest_run": "Our DFT code, r²SCANh relaxation (40 atoms, 2×2×2 k-mesh, 4 steps): 3.2 min on 32 vCPUs (AMD EPYC)"}]}, "without_a_value": [{"methods": ["HSE06 in VASP"], "why": "Our set-up doesn't run it."}, {"methods": ["AM05 in VASP"], "why": "It ran, and gave no value of this that we count. Its report says: Elemental S couldn't be calculated in AM05, so there is no formation energy."}, {"methods": ["r²SCAN in ABINIT"], "why": "Our set-up doesn't run it."}, {"methods": ["r²SCAN-L in VASP"], "why": "Our set-up doesn't run it."}]}